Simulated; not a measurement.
{"material": "amorphous SiO₂/largely crystalline HfO₂ with an oxide layer of 75% Sc and 25% Be", "family": "dipole layers between amorphous silica and largely crystalline hafnia", "design": {"dopant": "Be", "codopant": "Sc", "share": 75}, "added_cations_1e14_per_cm2": {"Be": 1.81, "Sc": 5.44}, "method": "Learned potentials made this structure. NEP89 quenched the two films, and PET-MAD relaxed them, and then, with every mass set to 25 u, melted the middle of the stack at 5000 K, held it at 3200 K for 4.5 ps, cooled it to 1400 K in 9 ps and then to 100 K, and relaxed it. r²SCAN at 500 eV (PAW, Γ point, dipole correction) then relaxed it for up to 12 steps, towards 0.12 eV/Å. Atoms tagged 0 stayed where the potentials put them, and those tagged 2 moved as one body. The undoped stacks' and crystalline oxides' values were calculated beforehand in the DFT code, with the same PAW files. A threshold shift is the vacuum step of a blank, which is the same stack with a layer of HfO₂, less this stack's.", "check_against_measurements": "This method missed its check: for six elements, differences between mean shifts were 0.32 V off, where 0.25 was allowed and predicting no change gives 0.44. That supports a large change's direction, and not its size. The other quantities are unchecked. No measured shift was compared for Be. Measured with Sc alone, in other stacks: −0.05 V for a whole film of its oxide, with fixed charge taken out (Adachi et al., ECS Transactions 11(4), 157, 2007).", "limits": "There is no silicon channel, gate metal or fixed charge, and the layer was put at the interface by hand. The potentials have no explicit long-range electrostatics. PET-MAD's energies favour large dipoles more than r²SCAN's do, so it probably exaggerates differences between layers. The slab's free faces can set its gap. The melt's height is fixed by an assumed volume for each oxide, which the added thickness mostly repeats.", "note": "This is one small glass. Its step scatters from glass to glass by 0.6 to 1.2 V, depending on the layer, so only the mean of many is a prediction. A state's shares are as the DFT code divides it among the atoms, and another division would give other shares.", "zero_of_the_shifts": "The blank only adds HfO₂ to HfO₂, which should shift nothing, yet its vacuum step lies 0.26 ± 0.05 V from that of the stack with no layer, for an unknown cause. So the zero of these shifts is unsure by about that much, and those from the blank were mostly more negative than the measured ones. This layer's mean shift is negative from the blank and positive from the stack with no layer, so the calculation doesn't show which way it moves a threshold.", "threshold_shift_of_all_cells_V": {"mean": -0.103, "standard_error": 0.061, "cells": 128, "mean_from_the_stack_with_no_layer": 0.162}, "r2SCAN": {"vacuum_step_hafnia_less_silica_eV": -1.87, "slab_gap_eV": 3.931, "highest_filled_state_shares": {"O": 0.96, "Si": 0.03, "Hf": 0.0, "Be": 0.0, "Sc": 0.0}, "lowest_empty_state_shares": {"O": 0.43, "Si": 0.02, "Hf": 0.47, "Be": 0.0, "Sc": 0.09}, "threshold_shift_V": 1.123, "largest_force_left_eV_per_angstrom": 0.833, "dopants": {"Be": {"effective_coordination_number": 3.41, "oxygen_bond_angstrom": 1.596, "share_of_its_oxygens_on_Si": 0.17, "share_of_its_oxygens_on_Hf": 0.83}, "Sc": {"effective_coordination_number": 4.71, "oxygen_bond_angstrom": 2.046, "share_of_its_oxygens_on_Si": 0.48, "share_of_its_oxygens_on_Hf": 0.48}}, "Si_O_Si_bridges": 43, "oxygens_on_one_Si": 11, "O_O_bonds": 0}, "structure_from_the_learned_potentials": {"cell_angstrom": [10.5, 10.5, 28.0], "elements": "O Si Si O Si Si O O O O O O O O Si Si O Si O O Si O Si O O O O O O O O O Si Si Si Si O Si O O O O O O O O O Si Si Si O O Si O Si Si Si O O Si O Si O O O O O O O O Si O O O O Hf O Hf Hf O O Hf O O Hf O O O O O O O O O Hf O O O O Hf Hf O Hf Hf Hf O O Hf O Hf O O Hf Hf Hf O Hf O Hf Hf O Hf O O O O O O O O O O O O Hf O O Hf O O Hf Hf O O Be O Sc Sc O O O O O Sc Be O Sc Sc Sc O O O O", "tags": "0011110101001001111010101000011110000011100111111000010001011110000010012121122121112112222211121212122112222122222112121111111221211112222112121111111111111111111", "positions_angstrom": [[3.792, 8.636, 7.515], [7.759, 6.128, 5.782], [9.874, 1.326, 9.4], [5.955, 7.633, 12.691], [0.124, 8.718, 8.832], [3.012, 10.493, 11.945], [2.529, 9.743, 5.586], [4.119, 5.212, 9.717], [0.84, 8.974, 7.389], [9.597, 7.447, 8.74], [9.82, 1.981, 7.917], [0.315, 0.647, 5.897], [1.272, 8.287, 9.854], [5.934, 2.507, 5.491], [5.158, 8.145, 8.256], [7.153, 2.017, 10.857], [1.217, 2.43, 12.523], [3.15, 1.331, 8.939], [3.2, 1.129, 13.241], [5.305, 6.587, 7.874], [0.771, 3.292, 11.238], [7.894, 6.068, 7.393], [6.082, 6.963, 14.214], [7.062, 10.428, 5.446], [8.683, 5.149, 9.714], [6.581, 5.103, 5.334], [7.075, 1.338, 7.644], [5.059, 8.904, 5.208], [7.426, 7.683, 5.373], [5.201, 8.3, 9.929], [4.499, 9.756, 12.149], [6.488, 0.559, 10.136], [8.58, 4.796, 11.291], [0.003, 4.905, 5.921], [1.467, 10.311, 6.67], [2.9, 5.617, 5.715], [6.392, 8.9, 7.513], [5.436, 4.038, 5.799], [5.49, 5.391, 14.236], [3.554, 7.303, 11.756], [8.708, 1.731, 10.439], [0.161, 3.307, 5.767], [8.515, 2.015, 5.595], [7.471, 3.648, 11.584], [0.612, 2.168, 10.084], [10.002, 4.146, 11.655], [3.071, 2.871, 9.4], [2.14, 2.339, 13.812], [6.071, 1.464, 8.863], [7.073, 1.446, 6.025], [10.377, 5.223, 7.52], [4.625, 1.343, 8.223], [3.629, 8.592, 5.879], [8.217, 5.909, 12.365], [6.535, 8.962, 5.874], [9.963, 1.967, 6.297], [4.356, 5.309, 8.139], [1.901, 4.454, 10.968], [9.2, 5.596, 5.2], [3.411, 3.999, 10.507], [2.987, 0.504, 10.395], [4.868, 8.179, 11.557], [10.017, 10.2, 9.291], [1.372, 5.433, 5.247], [4.016, 4.548, 5.128], [2.956, 5.472, 7.34], [5.168, 4.098, 7.414], [2.117, 0.875, 7.744], [1.115, 1.97, 15.07], [3.246, 7.139, 5.307], [9.157, 5.873, 8.372], [6.307, 2.86, 9.67], [4.329, 7.42, 22.872], [4.023, 0.939, 18.741], [0.831, 10.235, 22.827], [5.848, 10.308, 18.741], [4.38, 8.812, 19.079], [0.831, 3.615, 21.337], [4.331, 8.866, 21.35], [7.571, 6.99, 14.947], [6.083, 5.03, 20.856], [2.716, 2.559, 18.67], [6.395, 9.058, 17.135], [9.395, 6.769, 18.133], [4.33, 3.614, 21.34], [9.587, 1.306, 17.945], [2.785, 3.705, 14.414], [6.082, 10.28, 20.866], [0.83, 4.98, 22.812], [7.828, 10.234, 22.827], [7.833, 4.981, 22.812], [2.581, 5.029, 20.856], [7.923, 4.052, 18.969], [4.486, 5.599, 17.084], [2.757, 9.933, 17.886], [7.828, 2.176, 22.868], [10.367, 7.45, 15.395], [7.828, 7.421, 22.871], [6.583, 10.263, 14.759], [6.079, 6.276, 22.442], [0.6, 7.689, 17.206], [4.328, 2.174, 22.87], [0.831, 8.868, 21.353], [7.968, 2.555, 17.255], [10.465, 0.668, 16.166], [2.581, 2.5, 21.055], [9.581, 7.754, 21.061], [7.83, 8.868, 21.351], [9.579, 10.28, 20.871], [5.946, 4.822, 18.595], [6.079, 7.753, 21.059], [2.58, 10.281, 20.868], [9.58, 6.275, 22.442], [9.579, 1.033, 22.451], [2.58, 6.276, 22.442], [0.751, 9.075, 18.979], [9.921, 4.885, 18.643], [0.83, 2.177, 22.867], [9.453, 10.085, 18.854], [6.08, 1.029, 22.449], [9.375, 9.236, 17.048], [0.991, 4.102, 15.949], [0.079, 4.814, 14.472], [2.919, 3.423, 16.887], [1.617, 1.099, 17.711], [6.229, 3.672, 16.897], [8.459, 1.497, 15.647], [9.579, 2.501, 21.057], [4.334, 10.232, 22.824], [9.576, 10.196, 14.484], [4.331, 4.98, 22.813], [6.442, 6.698, 18.128], [0.933, 3.599, 19.221], [2.643, 7.833, 17.418], [4.666, 7.605, 17.3], [9.581, 5.029, 20.855], [6.078, 2.501, 21.056], [7.829, 3.616, 21.338], [2.581, 7.755, 21.06], [4.366, 3.709, 19.237], [4.5, 4.072, 15.713], [2.58, 1.031, 22.45], [7.729, 9.183, 19.271], [0.83, 7.421, 22.871], [5.64, 9.457, 15.779], [6.995, 1.324, 18.392], [7.916, 7.709, 17.044], [9.434, 6.31, 13.919], [0.967, 5.609, 17.301], [4.243, 9.875, 16.549], [1.835, 9.522, 12.462], [5.159, 7.861, 15.257], [4.283, 3.593, 11.782], [5.866, 3.782, 12.849], [8.105, 0.219, 14.842], [0.166, 7.465, 12.837], [5.383, 0.828, 13.615], [0.545, 8.932, 14.145], [1.647, 7.549, 11.528], [5.312, 2.662, 14.49], [9.709, 3.732, 16.961], [1.29, 9.596, 16.082], [6.516, 1.708, 12.369]]}, "structure_after_r2SCAN": {"cell_angstrom": [10.5, 10.5, 28.0], "elements": "O Si Si O Si Si O O O O O O O O Si Si O Si O O Si O Si O O O O O O O O O Si Si Si Si O Si O O O O O O O O O Si Si Si O O Si O Si Si Si O O Si O Si O O O O O O O O Si O O O O Hf O Hf Hf O O Hf O O Hf O O O O O O O O O Hf O O O O Hf Hf O Hf Hf Hf O O Hf O Hf O O Hf Hf Hf O Hf O Hf Hf O Hf O O O O O O O O O O O O Hf O O Hf O O Hf Hf O O Be O Sc Sc O O O O O Sc Be O Sc Sc Sc O O O O", "tags": "0011110101001001111010101000011110000011100111111000010001011110000010012121122121112112222211121212122112222122222112121111111221211112222112121111111111111111111", "positions_angstrom": [[3.792, 8.636, 7.515], [7.759, 6.128, 5.782], [9.952, 1.271, 9.381], [6.012, 7.498, 12.518], [0.246, 8.645, 8.869], [3.082, 10.466, 11.84], [2.529, 9.743, 5.586], [4.184, 5.208, 9.719], [0.84, 8.974, 7.389], [9.64, 7.419, 8.793], [9.82, 1.981, 7.917], [0.315, 0.647, 5.897], [1.437, 8.054, 9.768], [5.934, 2.507, 5.491], [5.158, 8.145, 8.256], [7.219, 1.773, 10.848], [1.362, 2.545, 12.343], [3.161, 1.331, 8.905], [3.33, 1.169, 13.041], [5.305, 6.587, 7.874], [0.811, 3.404, 11.121], [7.894, 6.068, 7.393], [6.279, 6.789, 13.989], [7.062, 10.428, 5.446], [8.622, 5.086, 9.665], [6.581, 5.103, 5.334], [7.075, 1.338, 7.644], [5.059, 8.904, 5.208], [7.426, 7.683, 5.373], [5.142, 8.246, 9.91], [4.509, 9.65, 12.105], [6.523, 0.398, 10.045], [8.575, 4.704, 11.233], [0.003, 4.905, 5.921], [1.467, 10.311, 6.67], [2.9, 5.617, 5.715], [6.392, 8.9, 7.513], [5.436, 4.038, 5.799], [5.686, 5.223, 14.07], [3.538, 7.18, 11.79], [8.768, 1.478, 10.434], [0.161, 3.307, 5.767], [8.515, 2.015, 5.595], [7.713, 3.386, 11.593], [0.59, 2.295, 9.995], [10.124, 4.365, 11.568], [3.054, 2.876, 9.38], [2.331, 2.378, 13.581], [6.072, 1.397, 8.864], [7.073, 1.446, 6.025], [10.377, 5.223, 7.52], [4.625, 1.343, 8.223], [3.629, 8.592, 5.879], [8.088, 5.748, 12.335], [6.535, 8.962, 5.874], [9.963, 1.967, 6.297], [4.356, 5.309, 8.139], [1.968, 4.58, 10.856], [9.2, 5.596, 5.2], [3.481, 3.977, 10.468], [3.063, 0.482, 10.306], [4.83, 8.087, 11.521], [10.264, 10.162, 9.363], [1.372, 5.433, 5.247], [4.016, 4.548, 5.128], [2.956, 5.472, 7.34], [5.168, 4.098, 7.414], [2.117, 0.875, 7.744], [1.302, 1.985, 14.823], [3.246, 7.139, 5.307], [9.157, 5.873, 8.372], [6.346, 2.735, 9.754], [4.57, 7.265, 22.505], [4.467, 0.819, 18.014], [1.072, 10.08, 22.46], [6.174, 10.202, 18.434], [4.65, 8.744, 18.624], [1.072, 3.46, 20.97], [4.572, 8.711, 20.983], [7.743, 6.891, 14.756], [6.324, 4.875, 20.488], [2.95, 2.369, 18.334], [6.451, 9.004, 16.786], [9.613, 6.691, 17.771], [4.571, 3.459, 20.972], [10.011, 1.307, 17.502], [2.986, 3.73, 14.21], [6.324, 10.125, 20.498], [1.071, 4.825, 22.445], [8.069, 10.079, 22.459], [8.074, 4.826, 22.445], [2.822, 4.874, 20.489], [8.181, 3.891, 18.692], [4.689, 5.406, 16.974], [3.26, 9.959, 16.877], [8.069, 2.021, 22.501], [10.527, 7.378, 15.108], [8.069, 7.266, 22.503], [6.907, 9.985, 14.353], [6.321, 6.121, 22.075], [0.843, 7.684, 16.882], [4.57, 2.019, 22.503], [1.072, 8.713, 20.985], [8.283, 2.433, 16.943], [10.658, 0.554, 15.721], [2.822, 2.345, 20.688], [9.822, 7.598, 20.693], [8.072, 8.712, 20.984], [9.82, 10.125, 20.503], [6.213, 4.65, 18.309], [6.321, 7.598, 20.692], [2.821, 10.126, 20.5], [9.821, 6.12, 22.075], [9.82, 0.878, 22.084], [2.821, 6.121, 22.075], [0.766, 8.891, 18.678], [10.153, 4.835, 18.329], [1.072, 2.022, 22.5], [9.617, 10.11, 18.482], [6.321, 0.874, 22.082], [9.594, 9.243, 16.677], [1.216, 4.055, 15.706], [0.362, 4.801, 14.229], [3.089, 3.334, 16.641], [1.963, 0.914, 17.302], [6.487, 3.487, 16.655], [8.613, 1.393, 15.298], [9.82, 2.346, 20.689], [4.576, 10.077, 22.457], [9.781, 10.143, 14.068], [4.572, 4.825, 22.445], [6.731, 6.539, 17.832], [1.166, 3.448, 18.842], [2.956, 7.873, 16.879], [4.946, 7.355, 17.074], [9.822, 4.874, 20.487], [6.32, 2.346, 20.689], [8.07, 3.46, 20.97], [2.822, 7.6, 20.693], [4.633, 3.473, 18.904], [4.711, 3.948, 15.493], [2.821, 0.876, 22.083], [7.992, 8.951, 18.872], [1.072, 7.266, 22.504], [5.894, 9.26, 15.314], [7.615, 1.018, 18.173], [8.146, 7.703, 16.816], [9.592, 6.19, 13.699], [1.242, 5.608, 17.076], [4.504, 10.178, 15.369], [1.835, 9.623, 12.301], [5.332, 7.657, 15.053], [4.303, 3.555, 11.748], [6.014, 3.554, 12.697], [8.314, 0.113, 14.413], [0.296, 7.232, 12.489], [5.381, 0.602, 13.698], [0.683, 8.797, 13.698], [1.738, 6.861, 11.194], [5.451, 2.518, 14.392], [9.876, 3.758, 16.633], [1.533, 9.525, 15.592], [6.494, 1.53, 12.308]]}, "run_times": ["melt and quench of 2 cells with the learned potential PET-MAD, 64 runs (163 atoms): 2,626 to 5,977 s each on 4 vCPUs (AMD EPYC, Intel Xeon).", "r²SCAN relaxation, 128 runs (163 atoms): 97 to 1,027 s each on 16 vCPUs (AMD EPYC, Intel Xeon).", "HSE06 single point, 4 runs (163 atoms): 608 to 987 s each on 16 vCPUs (AMD EPYC, Intel Xeon)."]}